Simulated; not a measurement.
{"series": "Capture at the (+3/+2) level of Cr on a cation's site, in several hosts", "what_changes": "the host", "about": "These values are gathered from the members' own records, and the series may have further members that aren't given here. A pair of members is compared in the methods that have both. The methods disagree on it if two put it in opposite orders, each by more than any stated margin, and it's otherwise too close to tell if one is within that margin. Signs are counted likewise. A percentage is null where the mean size is within the margin. Agreement between methods doesn't show that they're right.", "quantities": [{"quantity": "the level above the valence band, in eV", "methods_and_checks": ["DFT, in supercells of 120 to 224 sites, with the screened hybrid HSE06, r²SCAN with 1/ε∞ of exact exchange (DD-r²SCAN), the middle-range hybrid HISS and plain r²SCAN. Each has its own band edges and its own curves, along the line between the two charges' minima. A small v is a vacancy. HSE06's levels passed their lab check, missing 55 measured ones, mostly in Si, Ge and GaN, by 0.13 eV on average (10% of the gap), while HISS's and r²SCAN's failed it. HSE06's differences within a host missed by 0.14 eV, nearly their own mean size, its only three in oxides were about 0.4 eV too shallow, and no gate oxide or silicon nitride was checked."], "members": [{"member": "Cr_Ti in anatase TiO₂", "note": "Its own record has further notes. The search for starts, in HSE06 or r²SCAN, met a state well under its own lowest Cr_Ti(+3), at this charge or another, in which the host had rearranged further or another defect had formed. That state wasn't taken as a start. The search for starts, in HSE06 or r²SCAN, met a state well under its own lowest Cr_Ti(+2), at this charge or another, in which the host had rearranged further or another defect had formed. That state wasn't taken as a start.", "HSE06": 0.62, "DD-r²SCAN": 0.74, "HISS": 0.59, "r²SCAN": 0.49}, {"member": "Cr_Ga in β-Ga₂O₃", "note": "It lies on site 1 of Ga's 2 kinds (4 O at a mean 1.84 Å in the crystal). Its own record has further notes. It's outside the gap in r²SCAN.", "HSE06": 0.33, "DD-r²SCAN": 0.69, "HISS": 0.5, "r²SCAN": -0.05}, {"member": "Cr_La in hexagonal La₂O₃", "note": "Its own record has further notes.", "HSE06": 0.95, "DD-r²SCAN": 1.14, "HISS": 0.92, "r²SCAN": 0.73}], "agreement": {"margin": 0.03, "all methods": {"on_each_member's_sign": {"agree": 2, "disagree": 1}, "on_each_pair's_order": {"agree": 3, "disagree": 0}}, "DD-r²SCAN against HSE06": {"on_each_member's_sign": {"agree": 3, "disagree": 0}, "on_each_pair's_order": {"agree": 3, "disagree": 0}, "mean_difference": 0.223, "mean_absolute_difference_as_percent_of_the_mean_size": 35.3, "mean_absolute_difference_in_changes_between_members_as_percent_of_their_mean_size": 38.7}, "HISS against HSE06": {"on_each_member's_sign": {"agree": 3, "disagree": 0}, "on_each_pair's_order": {"agree": 3, "disagree": 0}, "mean_difference": 0.0367, "mean_absolute_difference_as_percent_of_the_mean_size": 12.1, "mean_absolute_difference_in_changes_between_members_as_percent_of_their_mean_size": 32.3}, "r²SCAN against HSE06": {"on_each_member's_sign": {"agree": 2, "disagree": 1}, "on_each_pair's_order": {"agree": 3, "disagree": 0}, "mean_difference": -0.243, "mean_absolute_difference_as_percent_of_the_mean_size": 38.4, "mean_absolute_difference_in_changes_between_members_as_percent_of_their_mean_size": 40.3}}}, {"quantity": "the mean of the two charges' relaxation energies, in eV", "methods_and_checks": ["DFT, in supercells of 120 to 224 sites, with the screened hybrid HSE06, r²SCAN with 1/ε∞ of exact exchange (DD-r²SCAN), the middle-range hybrid HISS and plain r²SCAN. Each has its own band edges and its own curves, along the line between the two charges' minima. A small v is a vacancy. These missed their lab check: 20 in HSE06, mostly in GaN, were too large by 0.17 eV on average (53% of their mean), as an offset and not a factor, though changes within a host were good to 28%."], "members": [{"member": "Cr_Ti in anatase TiO₂", "note": "Its own record has further notes.", "HSE06": 1.12, "DD-r²SCAN": 1.06, "HISS": 1.27, "r²SCAN": 0.85}, {"member": "Cr_Ga in β-Ga₂O₃", "note": "It lies on site 1 of Ga's 2 kinds (4 O at a mean 1.84 Å in the crystal). Its own record has further notes.", "HSE06": 1.14, "HISS": 1.26, "r²SCAN": 0.95}, {"member": "Cr_La in hexagonal La₂O₃", "note": "Its own record has further notes.", "HSE06": 1.17, "DD-r²SCAN": 1.2, "HISS": 1.27, "r²SCAN": 0.98}]}, {"quantity": "the classical barrier to capturing an electron, in eV, where the level is in the gap and the curves give one under 2.5", "methods_and_checks": ["DFT, in supercells of 120 to 224 sites, with the screened hybrid HSE06, r²SCAN with 1/ε∞ of exact exchange (DD-r²SCAN), the middle-range hybrid HISS and plain r²SCAN. Each has its own band edges and its own curves, along the line between the two charges' minima. A small v is a vacancy. These missed their lab check: half of 16 in HSE06 were 0.12 to 2.3 eV where the measured activation energy is under 0.09, so a high one doesn't show that the real capture is slow."], "members": [{"member": "Cr_Ti in anatase TiO₂", "note": "Its own record has further notes. HSE06's, DD-r²SCAN's, HISS's and r²SCAN's rest on an extended curve."}, {"member": "Cr_Ga in β-Ga₂O₃", "note": "It lies on site 1 of Ga's 2 kinds (4 O at a mean 1.84 Å in the crystal). Its own record has further notes."}, {"member": "Cr_La in hexagonal La₂O₃", "note": "Its own record has further notes. HSE06's and r²SCAN's rest on an extended curve."}]}, {"quantity": "the classical barrier to capturing a hole, in eV, where the level is in the gap and the curves give one under 2.5", "methods_and_checks": ["DFT, in supercells of 120 to 224 sites, with the screened hybrid HSE06, r²SCAN with 1/ε∞ of exact exchange (DD-r²SCAN), the middle-range hybrid HISS and plain r²SCAN. Each has its own band edges and its own curves, along the line between the two charges' minima. A small v is a vacancy. These missed their lab check: half of 16 in HSE06 were 0.12 to 2.3 eV where the measured activation energy is under 0.09, so a high one doesn't show that the real capture is slow."], "members": [{"member": "Cr_Ti in anatase TiO₂", "note": "Its own record has further notes. DD-r²SCAN's rests on an extended curve.", "HSE06": 0.05, "DD-r²SCAN": 0.02, "HISS": 0.09, "r²SCAN": 0.03}, {"member": "Cr_Ga in β-Ga₂O₃", "note": "It lies on site 1 of Ga's 2 kinds (4 O at a mean 1.84 Å in the crystal). Its own record has further notes.", "DD-r²SCAN": 0.06}, {"member": "Cr_La in hexagonal La₂O₃", "note": "Its own record has further notes.", "HSE06": 0.01, "DD-r²SCAN": 0.0, "HISS": 0.03, "r²SCAN": 0.01}]}]}